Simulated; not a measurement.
{"formula": "TaCrPd6", "space_group": "P4/mmm", "property": "magnetic moments under pressure", "method": {"name": "r²SCAN, from cells of slightly less and more volume with the shape and atoms relaxed, at 0 K", "program": "dft", "known_error": "In our tests of r²SCAN on three strongly magnetic metals, the net moment's fall with pressure was within 12% of the measured one in two of them, but three times too small in YFe₂, and in 29 crystals whose d ln m/d ln V was 1 or more, another meta-GGA found no magnetic order in half, and typically differed by a factor of two in the rest."}, "notes": ["The values leave out spin–orbit coupling.", "The remaining notes are on the crystal's structure and ground state.", "r²SCAN can give a metal moments that are too large, or that the real one lacks, and can choose the wrong order."], "values": {"log_moment_slope_with_log_volume": 0.46, "hydrostatic_bulk_modulus_GPa": 187}, "structure": {"cell": {"a": 3.924, "c": 7.824}, "sites": [["Ta", "1a", 0, 0, 0], ["Cr", "1b", 0, 0, 0.5], ["Pd", "1c", 0.5, 0.5, 0], ["Pd", "1d", 0.5, 0.5, 0.5], ["Pd", "4i", 0, 0.5, 0.2437]], "relaxed_in": "r²SCAN", "starting_structure": "a calculated one from the Alexandria database"}, "ground_state": {"method": "r²SCAN", "program": "dft", "energy_above_hull_meV_per_atom": 0, "magnetic_order": "antiferromagnetic"}, "notes_on_the_results": {"notes": ["With 2% less and more volume (steps of 0.02 in ln V), and the shape and atoms relaxed, in the same magnetic order, the pressure changes by +3.94 and −3.53 GPa, which is a bulk modulus of 187 GPa. Each 1% of volume changes a by 0.33% and c by 0.35%.", "The integral of the spin density's size, which is 0.54 μB per atom, changes by −0.91% when squeezed and by +0.91% when stretched, so d ln m/d ln V is 0.46."]}, "run_times": {"this_property": ["r²SCAN relaxation in a fixed cell, 5 runs (16 atoms, 392 k-points, spin-polarised): from 32 s (1 step) to 65 s (3 steps) on 16 vCPUs (AMD EPYC), summing to 3.9 min."]}}